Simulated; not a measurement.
{"formula": "MgMoO4", "space_group": "I4_1/amd", "property": "refractive index and optical absorption", "method": {"name": "r²SCAN by independent particles, moved to HSE06's gap, without excitons, local fields, phonons or spin–orbit coupling", "program": "dft", "known_error": "In our tests on 54 crystals with direct gaps over 1.2 eV, it missed the refractive index measured below the gap by 3% on average, while Abbe numbers were about a quarter too high, and absorption near the edge was often only half the measured."}, "notes": ["The onsets share the error of HSE06's gap. In our tests on 35 oxides of early transition metals to which it gave over 4 eV, HSE06's gap was always wider than the measured one, mostly an edge of absorption, by 1.0 eV on average.", "The remaining notes are on the crystal's structure and ground state.", "In a wide-gap oxide of Ti, V, Nb, Ta, Mo or W, the gap in r²SCAN is typically 0 to 15% below the measured edge of absorption, by our tests."], "caution": "The crystal's structure or ground state is in some doubt; see the notes after the results.", "values": {"refractive_index_at_long_wavelengths": 2.01, "electronic_permittivity": 4.02, "refractive_index_at_589_nm": 2.05, "refractive_index_at_589_nm_by_polarisation": {"across c": 2.03, "along c": 2.11}, "birefringence_at_long_wavelengths": 0.074, "birefringence_at_589_nm": 0.079, "abbe_number": 30, "onset_of_direct_absorption_at_1_per_μm_eV": 5.38, "onset_above_band_gap_eV": 0.19, "onset_of_direct_absorption_at_10_per_μm_eV": 5.59, "direct_absorption_at_589_nm_per_μm": 0, "efficiency_of_an_ideal_solar_cell_0.5_μm_thick_by_direct_absorption_percent": 0.0}, "measured": ["Measured on MgMoO4 (C2/m): refractive index 1.84 (powder, at 589 nm, greatest principal value, grain immersion in white light).", "Measured on MgMoO4 (C2/m): refractive index 1.82 (powder, at 589 nm, least principal value, grain immersion in white light).", "Measured on MgMoO4 (C2/m): refractive index 1.83 (powder, at 589 nm, middle principal value, grain immersion in white light)."], "structure": {"origin_choice": 2, "cell": {"a": 6.725, "c": 6.638}, "sites": [["Mg", "4a", 0, 0.75, 0.125], ["Mo", "4b", 0, 0.25, 0.375], ["O", "16h", 0, 0.0402, 0.2152]], "relaxed_in": "r²SCAN", "starting_structure": "a guess, made by putting other elements into a known structure and scaling its cell"}, "ground_state": {"method": "r²SCAN", "program": "dft", "energy_above_hull_meV_per_atom": 88, "magnetic_order": "none"}, "notes_on_the_results": {"notes": ["Every transition is moved up by 1.07 eV, which makes the least direct gap 5.18 eV, as in HSE06. That is also its band gap.", "The transition across r²SCAN's least direct gap, at Γ, is forbidden or nearly so: its Kane energy 2|p|²/m is under 0.01 eV. The first transition at that point whose mean Kane energy is 1 eV or more lies 0.22 eV higher.", "Some polarisation reaches 1 per μm at 5.36 eV, and at 5.61 eV all of them do, a spread of 0.25 eV. By axis, it is first reached at 5.36 eV across c and 5.61 eV along c.", "Up to 12 eV, the mean ε₂, smoothed by 0.1 eV, has 5 peaks, of which the lowest in energy and the most prominent are 8.5 at 6.1 eV, 4.1 at 7.2 eV, 4.4 at 8.5 eV and 6.1 at 9.5 eV.", "The remaining notes are on the crystal's structure and ground state.", "The crystal lies 88 meV per atom above another structure of this formula, a measured one (COD 2300504) in space group C2/m."]}, "run_times": {"this_property": ["HSE06 single point with band energies (12 atoms, 32 k-points, bands at 1 k-point): 11 s on 16 vCPUs (AMD EPYC).", "r²SCAN single point with independent-particle optics, 2 runs (12 atoms, 5×5×5 k-mesh): 8 s (1 k-point for the optics, 31 empty bands) and 71 s (44 empty bands, k·p interpolation between the k-points) on 4 vCPUs (AMD EPYC).", "Together these used 8.2 vCPU-minutes."]}}